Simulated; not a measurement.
{"formula": "Co2Ge3S3", "space_group": "R-3", "property": "refractive index and optical absorption", "method": {"name": "r²SCAN by independent particles, moved to HSE06's gap, without excitons, local fields, phonons or spin–orbit coupling", "program": "dft", "known_error": "In our tests on 54 crystals with direct gaps over 1.2 eV, it missed the refractive index measured below the gap by 3% on average, while Abbe numbers were about a quarter too high, and absorption near the edge was often only half the measured."}, "notes": ["The onsets share the error of HSE06's gap. In our tests on eight compounds of Cr, Fe, Co or Ni without moments, HSE06's gap was always wider than the measured one, by 0.5 to 2.3 eV, about as much as it lay above plain r²SCAN's."], "caution": "Some of these results are doubtful; see the notes after them.", "values": {"refractive_index_at_long_wavelengths": 3.74, "electronic_permittivity": 14.0, "refractive_index_at_589_nm": 4.67, "refractive_index_at_589_nm_by_polarisation": {"across c": 4.64, "along c": 4.72}, "birefringence_at_long_wavelengths": 0.017, "birefringence_at_589_nm": 0.074, "abbe_number": null, "onset_of_direct_absorption_at_1_per_μm_eV": 1.46, "onset_above_band_gap_eV": 0.27, "onset_of_direct_absorption_at_10_per_μm_eV": 2.27, "direct_absorption_at_589_nm_per_μm": 6.0, "efficiency_of_an_ideal_solar_cell_0.5_μm_thick_by_direct_absorption_percent": 24.7}, "structure": {"cell": {"a": 11.304, "c": 13.877}, "sites": [["Co", "6c", 0, 0, 0.2447], ["Co", "18f", 0.0004, 0.4981, 0.7563], ["Ge", "18f", 0.0109, 0.8376, 0.3396], ["Ge", "18f", 0.0602, 0.4557, 0.6057], ["S", "18f", 0.0189, 0.8381, 0.8345], ["S", "18f", 0.0538, 0.4529, 0.1002]], "relaxed_in": "r²SCAN", "starting_structure": "a calculated one from the Materials Project"}, "ground_state": {"method": "r²SCAN", "program": "dft", "energy_above_hull_meV_per_atom": 0, "magnetic_order": "none"}, "notes_on_the_results": {"notes": ["Every transition is moved up by 0.48 eV, which makes the least direct gap 1.40 eV, as in HSE06. The band gap in HSE06 is 1.19 eV, and without phonons nothing is absorbed between the two.", "The transition across r²SCAN's least direct gap, at Γ, is allowed: its Kane energy 2|p|²/m is 1.26 eV, as a mean over polarisations (1.9 across c and 0.00 along c). That is summed over the 5 transitions within about 0.03 eV of the lowest.", "The polarisations' onsets lie close together: their spread, from where one reaches 1 per μm to where all do, is 0.05 eV.", "Up to 8 eV, the mean ε₂, smoothed, has a peak of 20 at 3.1 eV.", "Light of 589 nm lies above the direct gap, so the index there is the real part of a complex one, which we haven't tested and which can change fast with the wavelength. The mean index rises by 0.6660 from 656 to 486 nm, for an Abbe number of 5.5, which doesn't count, since the crystal absorbs at or near those wavelengths.", "Sunlight (AM1.5G) offers 40.5 mA/cm² above the band gap of 1.19 eV, of which a film 500 nm thick on a mirror, with no reflection at its front, absorbs 30.2 by direct transitions. With only the radiative loss of a perfect absorber with that gap, a film's efficiency would be 24.7%.", "If this gap lies between the filled and the empty d levels of Co, HSE06 may overstate it, since in pyrite it sets such levels over 1 eV farther apart than GW does (Zhang and Jiang, 2021, Front. Chem. 9, 747972). The onsets would then be too high, and the index too low.", "The remaining notes are on the crystal's structure and ground state.", "At its size, the gap in r²SCAN is typically 20 to 40% too narrow, by our tests, and can be under half the real one."]}, "run_times": {"this_property": ["HSE06 single point with band energies (32 atoms, 32 k-points, bands at 1 k-point): 50 s on 32 vCPUs (AMD EPYC).", "HSE06 single point (32 atoms, 32 k-points): 4.5 min on 16 vCPUs (AMD EPYC).", "r²SCAN single point with independent-particle optics, 2 runs (32 atoms, 81 k-points): 27 s (1 k-point for the optics, 83 empty bands) and 11 min (145 empty bands) on 16 vCPUs (AMD EPYC).", "Together these used 4.6 vCPU-hours."]}}